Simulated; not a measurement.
{"formula": "MgIn2Te4", "space_group": "R-3m", "property": "band gap", "method": {"name": "HSE06, without phonons or spin–orbit coupling, but for the values that name the coupling", "program": "dft", "known_error": "In our tests on 27 semiconductors to which it gave under 1 eV, HSE06 missed the measured gap by 0.2 eV on average."}, "notes": ["HSE06's band edges were sought on its k-mesh, at points where the ground state's bands lie at or near their edges, and where its own levels pointed to a narrower gap. So a place that symmetry doesn't fix is usually taken from those bands, and is only rough.", "The change that spin–orbit coupling makes to the gap is from HSE06 made self-consistent with it.", "In our tests on 16 gaps under 4 eV, HSE06 with the coupling was 0.2 eV narrower than measured on average, and it can be 1 eV narrower in an ionic crystal.", "Coordinates of k are in the reciprocal axes of the conventional cell."], "caution": "The crystal's structure or ground state is in some doubt; see the notes after the results.", "structure": {"cell": {"a": 4.381, "c": 43.156}, "sites": [["Mg", "3a", 0, 0, 0], ["In", "6c", 0, 0, 0.2365], ["Te", "6c", 0, 0, 0.1275], ["Te", "6c", 0, 0, 0.2993]], "relaxed_in": "r²SCAN+rVV10", "starting_structure": "a guess, made by putting other elements into a known structure and scaling its cell"}, "values": {"band_gap_eV": 0.95, "gap_type": "indirect", "valence_top_at": "near k = (0, 0.12, 0.61)", "conduction_bottom_at": "Γ", "least_direct_gap_eV": 0.99, "least_direct_gap_at": "Γ", "band_gap_with_spin_orbit_eV": 0.71, "gap_type_with_spin_orbit": "direct, or nearly so", "least_direct_gap_with_spin_orbit_eV": 0.71}, "ground_state": {"method": "r²SCAN+rVV10", "program": "dft", "energy_above_hull_meV_per_atom": 11, "band_gap_eV": 0.63, "band_gap_with_spin_orbit_eV": 0.42, "magnetic_order": "none"}, "notes_on_the_results": {"notes": ["At their nearest, the two edges' k-points lie 0.21 Å⁻¹ apart.", "The remaining notes are on the crystal's structure and ground state.", "The crystal lies 11 meV per atom above another structure of this formula, one from the Materials Project in space group I-4."]}, "run_times": {"this_property": ["HSE06 single point with band energies, 2 runs (7 atoms): 7 s (16 k-points, bands at 1 k-point) and 26 s (100 k-points, bands at 4 k-points) on 16 vCPUs (AMD EPYC).", "HSE06+SOC single point with band energies (7 atoms, 16 k-points, bands at 1 k-point): 40 s on 16 vCPUs (AMD EPYC).", "Together these used 19 vCPU-minutes."]}}